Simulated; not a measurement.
{"formula": "MoTe2", "space_group": "P-6m2", "property": "electronic permittivity and Born charges", "method": {"name": "HSE06 perturbation theory, with the ions held, on the structure from r²SCAN+rVV10", "program": "dft", "known_error": "In our tests of HSE06 on 19 crystals without moments, the electronic permittivity was typically 2% from the measured one, and at worst 35% too low."}, "notes": ["Those differ slightly, which adds to the error of any difference between the runs, and can by itself fail a check.", "The indices and the reflectance, at normal incidence, hold well below the gap and above the vibrations, and the polarisability is by Clausius and Mossotti's relation. A single permittivity is a mean over directions, and the single index and the reflectance follow from the mean electronic permittivity. The principal indices are listed lowest first, and the birefringence is their spread.", "Tensors have x along a and y in the plane of a and b, and a Born tensor is that of the atom at its site's listed position, with a row for each direction of the field. An element's sites are numbered in the structure's order.", "The structure's stability wasn't tested in HSE06.", "The values leave out spin–orbit coupling.", "The remaining notes are on the crystal's structure and ground state.", "Without spin–orbit coupling, a narrow gap in r²SCAN+rVV10 of a compound of Sb, Te, Hg or Tl can be too wide as well as too narrow."], "caution": "Some of these results are doubtful; see the notes after them.", "structure": {"cell": {"a": 3.54, "c": 22.015}, "sites": [["Mo", "1a", 0, 0, 0], ["Mo", "2h", "1/3", "2/3", 0.3222], ["Te", "2g", 0, 0, 0.2406], ["Te", "2g", 0, 0, 0.4037], ["Te", "2h", "1/3", "2/3", 0.0815]], "relaxed_in": "r²SCAN+rVV10", "starting_structure": "a calculated one from the Alexandria database"}, "values": {"electronic_permittivity": 13.9, "refractive_index": 3.73, "principal_refractive_indices": [2.593, 4.186, 4.186], "birefringence": 1.593, "reflectance_below_the_gap": 0.333, "electronic_polarisability_Å3_per_formula_unit": 15.4, "electronic_permittivity_tensor": [[17.5, 0, 0], [0, 17.5, 0], [0, 0, 6.73]], "born_charges_e": [{"site": "Mo1", "mean": -2.57, "tensor": [[-3.3, 0, 0], [0, -3.3, 0], [0, 0, -1.11]]}, {"site": "Mo2", "mean": -2.55, "tensor": [[-3.28, 0, 0], [0, -3.28, 0], [0, 0, -1.09]]}, {"site": "Te1", "mean": 1.28, "tensor": [[1.65, 0, 0], [0, 1.65, 0], [0, 0, 0.55]]}, {"site": "Te2", "mean": 1.27, "tensor": [[1.64, 0, 0], [0, 1.64, 0], [0, 0, 0.55]]}, {"site": "Te3", "mean": 1.28, "tensor": [[1.65, 0, 0], [0, 1.65, 0], [0, 0, 0.55]]}]}, "measured": ["Measured on MoTe2 (2H, P63/mmc): electronic permittivity 8.4 (along c, from reflectance at 1.6 um, at liquid-nitrogen temperature).", "Measured on MoTe2 (2H, P63/mmc): electronic permittivity 20.3 (in the basal plane, infrared reflectivity).", "Measured on MoTe2 (2H, P63/mmc): refractive index 3.3 (at 1550 nm, along c, spectroscopic ellipsometry).", "Measured on MoTe2 (2H, P63/mmc): refractive index 4.9 (single crystal, in the basal plane, 77 K, long-wavelength limit, n-type).", "Measured on MoTe2 (2H, P63/mmc): refractive index 4.84 (at 1550 nm, in the basal plane, spectroscopic ellipsometry).", "Measured on MoTe2 (P63/mmc): size of the birefringence 1.54 (roughly, negative, for light of 1,550 nm, by spectroscopic ellipsometry, on exfoliated multilayer flakes)."], "ground_state": {"method": "r²SCAN+rVV10", "program": "dft", "energy_above_hull_meV_per_atom": 11, "magnetic_order": "none"}, "notes_on_the_results": {"notes": ["The field's k-mesh was a little too coarse. So HSE06's response is corrected by two thirds of the change that r²SCAN shows from that mesh to a converged one, since HSE06's electronic permittivity changed by about that share in our tests. Uncorrected, the mean electronic permittivity is 13.57.", "Where the gap without exact exchange is narrow or closed, as it is here, HSE06's electronic permittivity can be far off.", "The remaining notes are on the crystal's structure and ground state.", "In a separate calculation of its elastic constants at 0 K, a strain lowered the structure's energy, so it came out mechanically unstable. These values are for it undistorted.", "The crystal lies 11 meV per atom above another structure of this formula, a measured one (COD 9009147) in space group P6_3/mmc."]}, "run_times": {"this_property": ["HSE06 single point (9 atoms, 36 k-points): 16 s on 16 vCPUs (AMD EPYC).", "HSE06 DFPT permittivity and Born charges with their ground state (9 atoms, 36 k-points): 5.1 min on 32 vCPUs (AMD EPYC).", "r²SCAN DFPT permittivity and Born charges with their ground state (9 atoms, 36 k-points): 2.0 min on 4 vCPUs (AMD EPYC).", "r²SCAN DFPT permittivity and Born charges with their ground state (9 atoms, 162 k-points, further k-points of its own for the field's response): 23 s on 16 vCPUs (AMD EPYC).", "Together these used 3.0 vCPU-hours."]}}